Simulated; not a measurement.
{"fragment": "AlF", "formula": "AlF", "face": "CoAl(110)", "about": "Part of a network of reactions for the thermal atomic layer deposition of CoAl on itself. The slab was cut from the crystal at rev-vdW-DF2's lattice (a = 2.839 Å), and is 6.2 Å thick, with its lowest 50% of atoms held and Al and Co outermost. It's the face that NiAl and RhAl have lowest in rev-vdW-DF2, and its surface energy is 5% above that of CoAl's own lowest, (210), at the middle of the film's range of chemical potentials. In rev-vdW-DF2's tests of this slab with Cl, CO and an adatom, a finer k-mesh than the energies' moved an energy of adsorption by up to 0.02 eV (0.8%), a wider cell (where the site was the same) by 0.006 eV (0.3%), and more held layers by 0.04 eV (1.9%), where the percentages are of those energies' mean size. The clean slab has no moment in rev-vdW-DF2, but r²SCAN+rVV10 has a magnetic state that is 41 meV an atom lower, which isn't used.", "method": "Plane-wave PAW DFT. rev-vdW-DF2 made the structures and vibrations, from starts that learned potentials proposed, and r²SCAN+rVV10, optB88-vdW and RPBE are single points on those structures. optB88-vdW is close kin to rev-vdW-DF2, so their agreement shows little, and RPBE has no dispersion, so it binds large fragments too weakly. A star marks what is adsorbed. Each fragment is alone in its cell on a clean face, where a film that grows is crowded and rough. Energies are electronic, with no zero-point energy unless they say so. The slab is Al32Co32, with its lowest 32 atoms held, in a cell of 0.91 nm² by 22.5 Å, with a dipole correction. Its k-mesh is 2×2 shifted for structures and 3×3 shifted for energies, which are extrapolated from a Gaussian smearing of 0.2 eV. Each energy had a search for lower electronic states. rev-vdW-DF2's also tested for a magnet, and the other methods have spin only where it found one. Free molecules and solids were relaxed in rev-vdW-DF2 too, in cells and meshes of their own, and each method has one cutoff for them and the slab. Atoms count as bonded within 1.22 times the sum of their covalent radii plus 0.1 Å, and hollows of different stacking aren't told apart. Wavenumbers are with the slab held still, so by the reduced mass the stretch of a bond to one of its atoms is too low, by up to about half where that atom is much the lighter.", "search": "The learned potential PET-MAD relaxed 40 starts, which were made by docking it at random sites. It then tried 16 changes to the lowest. Another learned potential relaxed 48 more starts. DFT relaxed 2 of the proposed structures.", "known_errors": ["Against 9 binding energies of H, O and small molecules on Ru, Rh and Ir, derived from measurements, the mean absolute error was 0.33 eV (29% of the mean size) in rev-vdW-DF2, 0.49 (43%) in r²SCAN+rVV10, 0.33 (29%) in optB88-vdW and 0.29 (25%) in RPBE. In rev-vdW-DF2, all of them were too strong. RPBE's error is mostly that of NH₃ and two alkanes, which it binds too weakly or not at all. In rev-vdW-DF2, 7 differences between them of over 0.2 eV (0.61 on average) were 25% off, and 100% had the right sign. So rev-vdW-DF2 missed our pass mark (0.2 eV and 25%, with differences under 50% off and 85% right in sign). Trends between faces are barely tested. No measured case had a halogen, a precursor or a large ligand, or was on Mo or a compound.", "In all 26 whole reactions that were checked against tabulated enthalpies (of metal halides, carbonyls and RuO₄), all four methods put the way from the gaseous precursor to the film too far uphill, by a mean 1.6 to 1.9 eV a molecule (47% to 57% of the mean size). Their spread doesn't show this error, and how it's shared among the steps is unknown.", "A random 75 early fragments were searched again, about three times as hard and from another seed. In rev-vdW-DF2 that found a state over 0.1 eV lower (3% of a mean formation energy) in 6 of them, by at most 0.8 eV. The larger ones among them had had about 50 to 65 starts on PET-MAD, where later ones have 112."], "adsorption_energy_eV": {"reaction": "AlF(g) → AlF*", "rev-vdW-DF2": -2.83, "r²SCAN+rVV10": -3.38, "optB88-vdW": -2.75, "RPBE": -2.54, "range": "0.84 eV, 29% of their mean size (0.63 eV without RPBE)", "signs": "agree"}, "formation_energy_eV": {"reaction": "Al(solid) + HF(g) → AlF* + 0.5 H2(g)", "rev-vdW-DF2": -2.78, "r²SCAN+rVV10": -2.93, "optB88-vdW": -2.91, "RPBE": -2.49, "range": "0.44 eV, 16% of their mean size (0.15 eV without RPBE)", "signs": "agree"}, "desorption": {"about": "Whole, by detailed balance with an ideal gas, assuming that every collision sticks with no barrier, on 15 sites a nm². It may react sooner. The adsorbate's atoms vibrate harmonically on a rigid slab, with imaginary modes and those under 50 cm⁻¹ raised to that, which understates the entropy of what is loosely bound.", "°C": [200, 300, 400], "rev-vdW-DF2_zero_point_change_on_adsorbing_eV": 0.05, "free_energy_of_adsorption_at_10_Pa_eV": {"rev-vdW-DF2": [-1.66, -1.43, -1.2], "r²SCAN+rVV10": [-2.21, -1.98, -1.75], "optB88-vdW": [-1.58, -1.35, -1.12], "RPBE": [-1.37, -1.14, -0.91]}, "log10_rate_constant_per_s": {"rev-vdW-DF2": [-13.6, -8.5, -5.0], "r²SCAN+rVV10": [-19.4, -13.3, -9.1], "optB88-vdW": [-12.7, -7.8, -4.4], "RPBE": [-10.5, -6.0, -2.8], "range": [8.9, 7.3, 6.3], "range_without_RPBE": [6.7, 5.5, 4.7]}}, "in_rev-vdW-DF2": {"bonded": "Al to 2 Al and 2 Co", "bonds_to_the_slab_Å": {"Al1–Co(s)": [2.35, 2.35], "Al1–Al(s)": [2.76, 2.77]}, "own_bonds_Å": {"Al1–F2": 1.66}, "bader_charge_e": 0.74, "bader_charges_e": {"Al1": 1.62, "F2": -0.88}, "work_function_eV": {"clean": 5.0, "with_it": 5.49}, "d_band_centre_of_the_bonded_atoms_when_clean_eV": -0.72, "largest_move_of_a_slab_atom_Å": 0.11, "wavenumbers_cm-1": "68 83 158 199 237 827", "structure_Å": "Al1 0.00 0.00 1.74; F2 0.00 0.00 3.40; Al(s) 1.70 -1.20 -0.08; Al(s) -1.70 1.20 -0.08; Co(s) -0.80 -1.14 -0.15; Co(s) 0.80 1.14 -0.15"}, "run_times": ["a search for a fragment's poses with the learned potential PET-MAD (66 atoms): 99 s on 16 vCPUs (AMD EPYC).", "relaxations with a learned potential, and not DFT (66 atoms): 6 s on one shared H100.", "rev-vdW-DF2 relaxation of a slab, 3 runs (64 to 66 atoms): 17 to 45 s each on 16 vCPUs (AMD EPYC).", "rev-vdW-DF2 single point on a slab, with a search for lower electronic states, 3 runs (64 to 66 atoms): 11 to 507 s each on 16 vCPUs (AMD EPYC, Intel Xeon).", "r²SCAN+rVV10 single point on a slab, with a search for lower electronic states, 2 runs (64 to 66 atoms): 62 to 78 s each on 16 vCPUs (AMD EPYC).", "optB88-vdW single point on a slab, with a search for lower electronic states, 2 runs (64 to 66 atoms): 23 s each on 16 vCPUs (AMD EPYC).", "RPBE single point on a slab, with a search for lower electronic states, 2 runs (64 to 66 atoms): 15 to 20 s each on 16 vCPUs (AMD EPYC).", "rev-vdW-DF2 force constants of an adsorbate by finite differences in the DFT code (66 atoms): 95 s on 16 vCPUs (AMD EPYC)."]}